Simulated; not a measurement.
{"formula": "MgMn2Se3", "space_group": "Immm", "property": "electronic permittivity and Born charges", "method": {"name": "HSE06 perturbation theory, with the ions held, on the structure from r²SCAN, in its magnetic order and averaged over that order's domains", "program": "dft", "known_error": "In our tests of HSE06 on 15 magnetic insulators, beside four in which it gave no value or didn't finish, the electronic permittivity was typically 6% from the measured one, and no crystal's mean error was much over 10%, except in two compounds of Eu, whose values were 20 and 51% too high."}, "notes": ["The indices and the reflectance, at normal incidence, hold well below the gap and above the vibrations, and the polarisability is by Clausius and Mossotti's relation. A single permittivity is a mean over directions, and the single index and the reflectance follow from the mean electronic permittivity. The principal indices are listed lowest first, and the birefringence is their spread.", "Tensors have x along a and y in the plane of a and b, and a Born tensor is that of the atom at its site's listed position, with a row for each direction of the field. An element's sites are numbered in the structure's order.", "The structure's stability wasn't tested in HSE06.", "The remaining notes are on the crystal's structure and ground state.", "A non-collinear magnetic order, of which none was calculated, may be lower.", "r²SCAN can choose the wrong magnetic order, or give one to a crystal that really has none."], "caution": "Some of these results are doubtful; see the notes after them.", "values": {"electronic_permittivity": 7.29, "refractive_index": 2.7, "principal_refractive_indices": [2.688, 2.704, 2.708], "birefringence": 0.02, "reflectance_below_the_gap": 0.211, "electronic_polarisability_Å3_per_formula_unit": 19.6, "electronic_permittivity_tensor": [[7.31, 0, 0], [0, 7.33, 0], [0, 0, 7.22]], "born_charges_e": [{"site": "Mg", "mean": 2.52, "tensor": [[2.47, 0, 0], [0, 2.45, 0], [0, 0, 2.64]]}, {"site": "Mn", "mean": 2.67, "tensor": [[2.74, 0, 0], [0, 2.7, 0], [0, 0, 2.56]]}, {"site": "Se1", "mean": -2.62, "tensor": [[-2.8, 0, 0], [0, -2.39, 0], [0, 0, -2.67]]}, {"site": "Se2", "mean": -2.62, "tensor": [[-2.57, 0, 0], [0, -2.74, 0], [0, 0, -2.54]]}]}, "structure": {"cell": {"a": 3.851, "b": 5.444, "c": 11.544}, "sites": [["Mg", "2a", 0, 0, 0], ["Mn", "4i", 0, 0, 0.3334], ["Se", "2d", 0.5, 0, 0.5], ["Se", "4j", 0.5, 0, 0.1676]], "relaxed_in": "r²SCAN", "starting_structure": "a calculated one from the Alexandria database"}, "ground_state": {"method": "r²SCAN", "program": "dft", "energy_above_hull_meV_per_atom": 36, "magnetic_order": "antiferromagnetic"}, "notes_on_the_results": {"notes": ["Those differ slightly, which adds to the error of any difference between the runs, and can by itself fail a check.", "The field's first k-mesh was too coarse, so HSE06's response is from a finer one.", "The remaining notes are on the crystal's structure and ground state.", "In its magnetic order, a distortion shifts atoms by up to 0.02 Å, which is averaged out in the structure that is given.", "Without a U, the gap in r²SCAN of a compound with moments on an open d shell can be several times too narrow."]}, "run_times": {"this_property": ["HSE06 single point (12 atoms, 25 k-points, spin-polarised): 63 s on 16 vCPUs (Intel Xeon).", "HSE06 DFPT permittivity and Born charges with their ground state (12 atoms, 25 k-points, spin-polarised): 15 min on 32 vCPUs (Intel Xeon).", "PBEsol+U single point (12 atoms, 36 k-points, spin-polarised): 16 s on 4 vCPUs (Intel Xeon).", "PBEsol+U single point (12 atoms, 180 k-points, spin-polarised): 5 s on 16 vCPUs (AMD EPYC).", "PBEsol+U single point with band energies, 2 runs (12 atoms, 180 k-points, spin-polarised): 16 s (bands at 43 k-points) and 31 s (bands at 103 k-points) on 16 vCPUs (Intel Xeon).", "PBEsol+U DFPT permittivity and Born charges with their ground state (12 atoms, 25 k-points, spin-polarised): 2.3 min on 16 vCPUs (Intel Xeon).", "PBEsol+U DFPT permittivity and Born charges with their ground state (12 atoms, 100 k-points, 200-point k-mesh for the density and further k-points of its own for the field's response, spin-polarised): 72 s on 16 vCPUs (AMD EPYC).", "HSE06 DFPT permittivity and Born charges with their ground state (12 atoms, 100 k-points, further k-points of its own for the field's response, spin-polarised): 32 min on 32 vCPUs (Intel Xeon).", "Together these used 27 vCPU-hours."]}}